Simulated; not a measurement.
{"formula": "Rb4SrU3O12", "space_group": "Im-3m", "property": "refractive index and optical absorption", "method": {"name": "r²SCAN with spin–orbit coupling, by independent particles, with the shift that would give HSE06's gap without the coupling, and without excitons, local fields or phonons", "program": "dft", "known_error": "In our tests it missed 15 measured gaps of compounds of Tl, Pb or Bi by 0.4 eV on average, mostly too low, and eight refractive indices were 4% too high."}, "notes": ["Each transition is smeared by 0.1 eV, which limits how well an onset is placed.", "The remaining notes are on the crystal's structure and ground state.", "Where empty 5f levels set the gap, that in r²SCAN can be far narrower than a hybrid functional's, and we haven't tested it against measurement.", "With spin–orbit coupling a gap in r²SCAN is usually too narrow, so it needn't be nearer the real one than the gap without."], "caution": "Some of these results are doubtful; see the notes after them.", "values": {"refractive_index_at_long_wavelengths": 1.96, "electronic_permittivity": 3.83, "refractive_index_at_589_nm": 2.01, "abbe_number": 22, "onset_of_direct_absorption_at_1_per_μm_eV": 3.56, "onset_above_band_gap_eV": 0.23, "onset_of_direct_absorption_at_10_per_μm_eV": 4.14, "direct_absorption_at_589_nm_per_μm": 0, "efficiency_of_an_ideal_solar_cell_0.5_μm_thick_by_direct_absorption_percent": 1.2}, "structure": {"cell": {"a": 8.77}, "sites": [["Rb", "8c", 0.25, 0.25, 0.25], ["Sr", "2a", 0, 0, 0], ["U", "6b", 0, 0.5, 0.5], ["O", "12d", 0.25, 0, 0.5], ["O", "12e", 0.2801, 0, 0]], "relaxed_in": "r²SCAN", "starting_structure": "a calculated one from the Alexandria database"}, "ground_state": {"method": "r²SCAN", "program": "dft", "energy_above_hull_meV_per_atom": 0, "magnetic_order": "none"}, "notes_on_the_results": {"notes": ["Every transition is moved up by 1.55 eV, which without the coupling would make the least direct gap 3.90 eV, as in HSE06. The coupling narrows r²SCAN's least direct gap by 0.57 eV, to 1.78 eV, which the shift makes 3.33 eV. It narrows r²SCAN's band gap by 0.58 eV, and the same change turns the 3.90 eV in HSE06 into 3.33 eV. The calculated cell is nearly 4 copies of a smaller one, whose bands it folds together, so the least direct gap here may be an indirect gap of that smaller cell.", "Up to 10 eV, the mean ε₂, smoothed by 0.1 eV, has peaks of 2.7 at 5.8 eV, 2.7 at 6.6 eV and 3.0 at 8.3 eV.", "Without the coupling, by the same functional and shift, absorption would reach 1 per μm at 4.08 eV, which is 0.18 eV above its band gap of 3.90 eV; the index at 589 nm would be 2.02; the Abbe number would be 23.1; a film's efficiency would be 0.0%.", "With an empty 5f shell, the real absorption can begin far under HSE06's gap. UO₃'s begins about 1 eV under it (Wei et al., Chem. Sci. 16, 6744, 2025), and uranyl salts absorb from 2.5 eV (Skrodzki et al., Sci. Rep. 8, 11629, 2018), though our HSE06 gives UO₂F₂ a gap of 5.0 eV. r²SCAN misplaces the f levels of uranium, so the transitions from or to them are unreliable.", "HSE06's own gap with the coupling is 3.15 eV, where this spectrum takes 3.33."]}, "run_times": {"this_property": ["HSE06 single point with band energies (20 atoms, 3×3×3 k-mesh, bands at 3 k-points): 39 s on 16 vCPUs (AMD EPYC).", "r²SCAN+SOC single point with band energies (20 atoms, 3×3×3 k-mesh, with a search for the band edges over many further k-points): 9 s on 16 vCPUs (Intel Xeon).", "r²SCAN+SOC single point with independent-particle optics (20 atoms, 4×4×4 k-mesh, 24×24×24 k-mesh for the optics, 220 empty bands): 1.8 h on 32 vCPUs (Intel Xeon).", "r²SCAN single point with independent-particle optics (20 atoms, 4×4×4 k-mesh, 24×24×24 k-mesh for the optics, 190 bands): 3.0 min on 16 vCPUs (Intel Xeon).", "r²SCAN single point with independent-particle optics (20 atoms, 4×4×4 k-mesh, 190 bands, k·p interpolation between the k-points): 1.7 min on 4 vCPUs (Intel Xeon).", "Together these used 57 vCPU-hours."]}}